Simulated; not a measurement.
{"formula": "Li6WN4", "space_group": "P4_2/nmc", "property": "band gap's change with temperature", "method": {"name": "the non-adiabatic theory of Allen, Heine and Cardona, with r²SCAN's electrons and harmonic phonons from displaced atoms in a supercell, and a learned potential's thermal expansion", "program": "VASP 6.6.1, with our DFT code for the Born charges, the electronic permittivity and the expansion's effect on the gap; UPET 0.3.1 for the learned potentials; phonopy 4.13.0 to test the phonons; and our own scripts for the force constants, the longest polar waves, Fröhlich's estimate and the expansion", "known_error": "In our tests on tetrahedral group IV, III–V and II–VI semiconductors, 12 slopes near 300 K were typically 12% off measurement, mostly too gentle, and 15 zero-point shifts 40% off (most against the values in Miglio et al., arXiv:2011.12765), mostly too large in size, but other crystals may err far more: in LiH the method missed nearly all of the gap's measured fall from 0 to 300 K."}, "notes": ["Each shift, and each change of the cell, is from the static crystal, whose atoms are at rest. A band edge's shift is positive upward in energy. The edges' wave vectors are the ground state's, and a real or warm crystal may order its valleys otherwise. Excitons, spin–orbit coupling and the phonons' anharmonicity are left out.", "The thermal expansion is by the quasi-harmonic approximation to first order, in the learned potential PET-OMAD, on a structure that the potential relaxed and DFT didn't. Its strains are put on the cell that is given, and DFT gives their effect on the gap.", "Such potentials' expansions are typically 10 to 20% off measurement, and sometimes far more, and they often err on which axis expands more.", "The phonons were calculated in one supercell, of 88 atoms and with one wave vector for its electrons, and interpolated to a mesh of 12×12×16, with a correction for longer polar waves.", "A broadening of the levels by 20 meV leaves the polar phonons' part of the slope unsure by about 20%, and usually too steep.", "With W, spin–orbit coupling can change an edge and its shift.", "Fröhlich's binding, αħω, is what the field of the polar phonons alone would give a carrier at its band edge, and is only for comparison. Its mass is the square of the mean of √m over directions and over the edge's bands, a polar phonon's energy from the edge.", "A band edge's k is in the reciprocal vectors of the cell that is given.", "The gap at 300 K is the ground state's gap without spin–orbit coupling plus the shift, so it has that gap's error.", "The remaining notes are on the crystal's structure and ground state.", "The gap in r²SCAN is typically 20 to 30% too narrow, by our tests."], "values": {"slope_at_300_K_meV_per_K": -0.55, "zero_point_shift_meV": -471, "shift_at_300_K_meV": -545, "change_from_0_to_300_K_meV": -74, "band_gap_at_300_K_in_r²SCAN_eV": 3.02, "by_vibrations_at_a_fixed_lattice": {"slope_at_300_K_meV_per_K": -0.41, "zero_point_shift_meV": -421, "shift_at_300_K_meV": -474}, "by_thermal_expansion": {"slope_at_300_K_meV_per_K": -0.14, "zero_point_shift_meV": -50, "shift_at_300_K_meV": -71}, "valence_edge_at_a_fixed_lattice": {"at": "Γ", "slope_at_300_K_meV_per_K": 0.17, "zero_point_shift_meV": 185, "shift_at_300_K_meV": 207}, "conduction_edge_at_a_fixed_lattice": {"at": "a point near k = (0, 0, 0.3)", "slope_at_300_K_meV_per_K": -0.24, "zero_point_shift_meV": -236, "shift_at_300_K_meV": -267}, "frohlich_coupling": {"hole": 2.0, "electron": 2.0}, "frohlich_binding_meV": {"hole": 171, "electron": 165}, "frohlich_mass_m_e": {"hole": 2.0, "electron": 1.9}, "mean_electronic_permittivity": 4.5, "mean_static_permittivity": 8.9, "mean_polar_phonon_meV": 84, "mean_phonon_meV": 55, "rms_displacement_along_one_axis_pm": {"Li": {"0 K": 7.8, "300 K": 9.7}, "N": {"0 K": 5.4, "300 K": 7.2}, "W": {"0 K": 2.6, "300 K": 5.2}}, "volume_change_in_a_learned_potential_percent": {"0 K": 2.04, "300 K": 2.88}, "axes_change_at_300_K_in_a_learned_potential_percent": {"a": 0.71, "c": 1.43}}, "structure": {"origin_choice": 2, "cell": {"a": 6.645, "c": 4.889}, "sites": [["Li", "4d", 0.25, 0.25, 0.1701], ["Li", "8f", 0.537, 0.463, 0.25], ["W", "2a", 0.75, 0.25, 0.75], ["N", "8g", 0.25, 0.5087, 0.4499]], "relaxed_in": "r²SCAN", "starting_structure": "a calculated one from the Materials Project"}, "ground_state": {"method": "r²SCAN", "program": "our DFT code", "energy_above_hull_meV_per_atom": 0, "band_gap_eV": 3.57, "band_gap_with_spin_orbit_eV": 3.56, "magnetic_order": "none"}, "notes_on_the_results": {"notes": ["Relaxed again for the vibrations, in the same cell, the atoms move by up to 0.01 Å.", "A second learned potential, PET-MAD, gives its own expansion, likewise of a structure that it relaxed, which moves the gap by −40 meV at 0 K and −55 meV at 300 K, with a slope of −0.102 meV/K.", "Halving that mesh moves the shifts at 0 and 300 K by 2 and 4 meV, and the slope by 0.02 meV/K.", "In VASP's runs for the vibrations, the gap between the wave vectors of the ground state's edges is 3.55 eV before any shift."]}, "run_times": {"this_property": ["Our DFT code, r²SCAN single point, 8 runs (22 atoms): from 4 s (48 k-points) to 23 s (160 k-points) on 4 vCPUs, summing to 1.8 min.", "Our DFT code, r²SCAN DFPT permittivity and Born charges with their ground state (22 atoms, 48 k-points, further k-points of its own for the field's response): 9 s on 16 vCPUs (AMD EPYC).", "The learned potential PET-OMAD, relaxation, and quasi-harmonic phonons in supercells (22-atom unit cell): 3.2 min on 4 vCPUs (Intel Xeon).", "Our DFT code, r²SCAN single point with band energies, 9 runs (22 atoms, 48 k-points): from 7 s (bands at 3 k-points) to 18 s (bands at 34 k-points) on 4 vCPUs, summing to 1.9 min.", "The learned potential PET-MAD, relaxation, and quasi-harmonic phonons in supercells (22-atom unit cell): 4.6 min on 4 vCPUs (Intel Xeon)."]}}